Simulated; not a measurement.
{"formula": "Y5Ag4In", "space_group": "P4/mmm", "property": "electric field gradients and quadrupole couplings", "method": {"name": "r²SCAN", "program": "dft", "known_error": "In our tests on 74 crystals, 83 quadrupole couplings of various elements lay typically 10% from the measured ones, and within 25% four times in five, though small ones can be far off."}, "notes": ["The gradients are for atoms at rest. Vzz is the tensor's principal value of largest size. A coupling is the size of eQVzz/h, for the isotope's tabulated quadrupole moment Q (Stone, IAEA, INDC(NDS)-0833, 2021). A site's number counts its element's sites in the structure's order.", "Spin–orbit coupling is left out, which can move the gradients at and beside In. In our tests it moved some heavy elements' by next to nothing, and Bi's in Bi₂Se₃ by over half."], "structure": {"cell": {"a": 3.639, "c": 18.411}, "sites": [["Y", "1a", 0, 0, 0], ["Y", "2g", 0, 0, 0.1959], ["Y", "2g", 0, 0, 0.3914], ["Ag", "2h", 0.5, 0.5, 0.0973], ["Ag", "2h", 0.5, 0.5, 0.2939], ["In", "1d", 0.5, 0.5, 0.5]], "relaxed_in": "r²SCAN", "starting_structure": "a calculated one from the Alexandria database"}, "values": {"sites": {"Y1": {"Vzz_1e21_V_per_m2": -0.34, "asymmetry": 0.0}, "Y2": {"Vzz_1e21_V_per_m2": -1.22, "asymmetry": 0.0}, "Y3": {"Vzz_1e21_V_per_m2": -0.18, "asymmetry": 0.0}, "Ag1": {"Vzz_1e21_V_per_m2": null}, "Ag2": {"Vzz_1e21_V_per_m2": 2.13, "asymmetry": 0.0}, "In": {"Vzz_1e21_V_per_m2": -7.33, "asymmetry": 0.0, "Vzz_axis": "along c", "isotope": "115In", "quadrupole_coupling_size_MHz": 137, "highest_NQR_line_MHz": 22.8}}}, "ground_state": {"method": "r²SCAN", "program": "dft", "energy_above_hull_meV_per_atom": 7, "magnetic_order": "none"}, "notes_on_the_results": {"notes": ["In 10²¹ V/m², Vzz comes out as +0.03 (asymmetry 0.00) at Ag1. That isn't given as a value, since it changes much with the k-points.", "By Löwdin's projections, In's p orbital along the axis of Vzz holds 0.98 electrons, and the two across it 0.78 each on average. These counts move charge from anions to cations, so they compare only between sites with like neighbours, and to about 0.03 electron. In our tests an imbalance of under 0.2 electron followed the gradient poorly.", "At Y1, Y2, Y3 and Ag2, a coarser mesh of k-points may change the gradient by up to a quarter, or by 0.04 × 10²¹ V/m² where it is small."]}, "run_times": {"this_property": ["r²SCAN single point with electric field gradients, 2 runs (10 atoms): 11 s (784 k-points) and 16 s (1,536 k-points) on 16 vCPUs (AMD EPYC).", "r²SCAN single point (10 atoms, 392 k-points): 32 s on 4 vCPUs (AMD EPYC).", "Together these used 9.3 vCPU-minutes."]}}